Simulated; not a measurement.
{"film": "amorphous In–Ga–Zn oxide (In:Ga:Zn = 5:1:6)", "defect": "none", "method": "Plane-wave PAW DFT in VASP 6.6.1, with the potentials In_d, Ga_d_GW, Zn, O and H, at 450 eV, in a periodic amorphous cell of about 72 metal atoms, made self-consistent at the one k-point (¼, ¼, ¼). Each run begins with a rough one in PBEsol, which in a charged cell gives a BRMIX warning, as it starts from neutral atoms. Every run is a single point at a structure that r²SCAN relaxed in our DFT code, in a cell that a learned potential had quenched. The O K edge is the absorption of X-rays by one O's 1s electron, in the dipole approximation, as the mean of three polarisations. The cell is made self-consistent, without spin, with a whole 1s electron or half of one taken from that O and from the cell, in the meta-GGA r²SCAN or LAK. With that density held, the empty levels are found at four special k-points. A line's energy is its level, plus the cost in total energy of the whole hole in the same functional, plus one constant for each method, which puts crystalline ZnO's highest peak at 537.6 eV, the median of seven published spectra, which span 1.1 eV. Lines are Gaussians, 1 eV wide at half height, and there are no vibrations or excitations of a second electron. Everything is for 528 to 548 eV. The edge is where the cross-section first reaches 0.25 Mb, the mean energy is weighted by it, and a peak is a maximum that stands out by 3% of the highest. An initial-state shift is the depth of r²SCAN's 1s level with no hole, less the mean in the perfect cell. The O were drawn at random. In, Ga and Zn count as bonded to O within 2.65, 2.35 and 2.5 Å, and to H within 2.45, 2.2 and 2.25, and H to O within 1.3.", "film's_making": "The film is modelled by 7 cubic, periodic and stoichiometric cells of 162 atoms, with no surface and no hydrogen of their own. A learned potential cooled each from a melt, at 10 K/ps from 1,900 to 700 K, at no pressure. 1 more of this film's cells was dropped for beginning to crystallise. r²SCAN relaxed the cells to zero pressure, though a cube keeps a shear stress of about 1 GPa, and aged them: it put a vacancy (neutral, and +2) or a proton at each O, or a hydride beside each metal atom, relaxed, undid that and relaxed again, and kept any form that was over 0.04 eV lower with no O–O or metal–metal bond. A wider search can still find lower ones. A sputtered or ALD film isn't made so, and its structure may differ.", "known_errors": "At three sites in r²SCAN with a whole hole, a 3×3×3 mesh in place of the four k-points changed the cross-section by 1% on average, and moved the edge and peaks by at most 0.1 eV, though a faint peak can come or go. No larger cell was tried, and no second code has repeated a spectrum.", "lab_check": "Six measured peaks of crystalline β-Ga₂O₃, In₂O₃ and Mg(OH)₂ were compared with our nearest ones. On the scale that we had fixed beforehand, from the highest peaks of ZnO and MgO, r²SCAN's with a whole hole were 1.0 eV off on average, or 30% of the peaks' spacing, which misses our bar of 15%. That matched different peaks of MgO, so after seeing the spectra we set the scale here on ZnO alone. On it the miss is 0.5 eV (15%) with a whole hole in either functional, which is no fresh test. Half a hole does as well on the oxides, but gives no separate first peak in the hydroxide. The heights weren't checked, and we found no measured spectrum of a film like these or of a defect.", "summary_of": "O K edges", "density_g/cm³": 6.14, "cells": 7, "the edge of an O drawn at random, in eV": {"values": 56, "mean": {"r²SCAN, whole hole": 531.72, "r²SCAN, half a hole": 531.56, "LAK, whole hole": 531.67}, "standard_deviation": {"r²SCAN, whole hole": 0.39, "r²SCAN, half a hole": 0.44, "LAK, whole hole": 0.39}, "least": {"r²SCAN, whole hole": 530.82, "r²SCAN, half a hole": 530.55, "LAK, whole hole": 530.74}, "most": {"r²SCAN, whole hole": 532.59, "r²SCAN, half a hole": 532.51, "LAK, whole hole": 532.51}, "mean_by_the_atom's_neighbours,_or_for_a_hydroxyl's_H_by_its_O's": {"In2Zn (3 values)": {"r²SCAN, whole hole": 531.08, "r²SCAN, half a hole": 530.87, "LAK, whole hole": 531.0}, "In2Zn2 (11 values)": {"r²SCAN, whole hole": 531.54, "r²SCAN, half a hole": 531.32, "LAK, whole hole": 531.48}, "In3Zn (10 values)": {"r²SCAN, whole hole": 531.59, "r²SCAN, half a hole": 531.41, "LAK, whole hole": 531.57}, "In4 (3 values)": {"r²SCAN, whole hole": 531.46, "r²SCAN, half a hole": 531.28, "LAK, whole hole": 531.42}, "InGaZn2 (5 values)": {"r²SCAN, whole hole": 532.22, "r²SCAN, half a hole": 532.13, "LAK, whole hole": 532.17}, "InZn2 (3 values)": {"r²SCAN, whole hole": 531.51, "r²SCAN, half a hole": 531.37, "LAK, whole hole": 531.46}, "InZn3 (7 values)": {"r²SCAN, whole hole": 531.86, "r²SCAN, half a hole": 531.66, "LAK, whole hole": 531.79}, "Zn4 (3 values)": {"r²SCAN, whole hole": 532.11, "r²SCAN, half a hole": 532.05, "LAK, whole hole": 532.01}}}, "the mean energy of an O drawn at random, in eV": {"values": 56, "mean": {"r²SCAN, whole hole": 538.4, "r²SCAN, half a hole": 538.58, "LAK, whole hole": 538.37}, "standard_deviation": {"r²SCAN, whole hole": 0.23, "r²SCAN, half a hole": 0.27, "LAK, whole hole": 0.22}, "least": {"r²SCAN, whole hole": 537.92, "r²SCAN, half a hole": 537.95, "LAK, whole hole": 537.9}, "most": {"r²SCAN, whole hole": 538.84, "r²SCAN, half a hole": 539.1, "LAK, whole hole": 538.79}, "mean_by_the_atom's_neighbours,_or_for_a_hydroxyl's_H_by_its_O's": {"In2Zn (3 values)": {"r²SCAN, whole hole": 538.4, "r²SCAN, half a hole": 538.5, "LAK, whole hole": 538.37}, "In2Zn2 (11 values)": {"r²SCAN, whole hole": 538.31, "r²SCAN, half a hole": 538.45, "LAK, whole hole": 538.28}, "In3Zn (10 values)": {"r²SCAN, whole hole": 538.28, "r²SCAN, half a hole": 538.43, "LAK, whole hole": 538.27}, "In4 (3 values)": {"r²SCAN, whole hole": 538.34, "r²SCAN, half a hole": 538.44, "LAK, whole hole": 538.33}, "InGaZn2 (5 values)": {"r²SCAN, whole hole": 538.51, "r²SCAN, half a hole": 538.81, "LAK, whole hole": 538.48}, "InZn2 (3 values)": {"r²SCAN, whole hole": 538.42, "r²SCAN, half a hole": 538.53, "LAK, whole hole": 538.36}, "InZn3 (7 values)": {"r²SCAN, whole hole": 538.59, "r²SCAN, half a hole": 538.75, "LAK, whole hole": 538.53}, "Zn4 (3 values)": {"r²SCAN, whole hole": 538.64, "r²SCAN, half a hole": 538.91, "LAK, whole hole": 538.55}}}, "film's_spectrum,_as_the_mean_of_56_O": {"cross-section_in_Mb_at_every_0.5_eV_from_528_eV": {"r²SCAN, whole hole": "0.00 0.00 0.00 0.00 0.01 0.04 0.09 0.20 0.37 0.56 0.74 0.87 0.91 0.88 0.84 0.77 0.72 0.71 0.73 0.74 0.73 0.70 0.66 0.62 0.58 0.52 0.49 0.45 0.41 0.38 0.36 0.34 0.34 0.34 0.33 0.33 0.33 0.34 0.35 0.35 0.36", "r²SCAN, half a hole": "0.00 0.00 0.00 0.01 0.03 0.07 0.15 0.26 0.40 0.56 0.72 0.85 0.91 0.91 0.89 0.86 0.84 0.85 0.88 0.90 0.89 0.86 0.84 0.80 0.74 0.68 0.63 0.58 0.52 0.47 0.44 0.42 0.41 0.40 0.39 0.38 0.38 0.39 0.39 0.39 0.40", "LAK, whole hole": "0.00 0.00 0.00 0.00 0.01 0.04 0.11 0.22 0.39 0.57 0.74 0.86 0.89 0.86 0.81 0.75 0.70 0.68 0.70 0.71 0.69 0.66 0.63 0.60 0.55 0.51 0.47 0.44 0.40 0.37 0.35 0.34 0.33 0.33 0.33 0.32 0.33 0.33 0.34 0.35 0.35"}, "peaks_in_eV_(and_Mb)": {"r²SCAN, whole hole": "534.0 (0.91), 537.5 (0.74)", "r²SCAN, half a hole": "534.3 (0.92), 537.5 (0.90)", "LAK, whole hole": "533.9 (0.89)"}, "edge_eV": {"r²SCAN, whole hole": 531.65, "r²SCAN, half a hole": 531.47, "LAK, whole hole": 531.6}, "mean_energy_eV": {"r²SCAN, whole hole": 538.41, "r²SCAN, half a hole": 538.58, "LAK, whole hole": 538.37}}}